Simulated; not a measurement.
{"formula": "K3Y(BO3)2", "space_group": "Pnnm", "property": "orbital make-up of the electronic states", "method": {"name": "r²SCAN, with Löwdin's projections of the states", "program": "our DFT code", "known_error": "In our tests on 61 crystals, our DFT code and VASP agreed within 0.05 eV on a centre and 1 point on a share nine times in ten, but another choice of orbitals often changes a share by 10 to 60% of itself, and typically moves a centre by 0.1 eV, or by 0.3 for an early metal's d and 0.7 for a metal's p."}, "notes": ["Our DFT code projects the states on free atoms' orbitals, made orthogonal by Löwdin's method, and our own script averages over energy, so counts and shares are approximate.", "A shell's centre is the mean energy of the middle 80% of its filled states, over all its element's atoms, and its marks are the means around their 10% and 90% points. Its count includes its share of the bonds, so a formally empty shell has one too.", "What a shell has below the lowest energy that is counted, as in the 2s bands of N, O and F, is left out, so its count can be short.", "Energies are from the valence-band top, and states are counted down to −12 eV, or −17 for K 3p. A shell may have gaps between its marks, so its centre is a mean and needn't be a level. Weight in a distant band can pull a mark far out, and the centre too.", "The shares of the highest filled and the lowest empty state are means over any states that are degenerate with them. Those within 0.3 eV can differ, since a flatter band nearby can outweigh that state.", "The d shell of Y is wide enough to take in part of the neighbours' states, so its weight in the filled states can be too high.", "The remaining notes are on the crystal's structure and ground state.", "The gap in r²SCAN is typically 20 to 30% too narrow, by our tests."], "caution": "Some of these results are doubtful; see the notes after them.", "structure": {"cell": {"a": 6.8, "b": 9.366, "c": 5.533}, "sites": [["K", "2a", 0, 0, 0], ["K", "4g", 0.2286, 0.3322, 0], ["Y", "2d", 0, 0.5, 0.5], ["B", "4g", 0.2366, 0.666, 0], ["O", "4g", 0.3071, 0.8046, 0], ["O", "8h", 0.2002, 0.5968, 0.2164]], "relaxed_in": "r²SCAN", "starting_structure": "a calculated one from the Materials Project"}, "values": {"filled_shells": {"K 3p": {"electrons_per_atom": 6.0, "centre_eV": -12.42, "lower_mark_eV": -12.8, "upper_mark_eV": -12.2}, "Y 4d": {"electrons_per_atom": 1.2, "centre_eV": -3.24, "lower_mark_eV": -5.9, "upper_mark_eV": -1.3}, "B 2p": {"electrons_per_atom": 1.1, "centre_eV": -4.17, "lower_mark_eV": -4.9, "upper_mark_eV": -3.7}, "O 2p": {"electrons_per_atom": 5.0, "centre_eV": -2.54, "lower_mark_eV": -5.3, "upper_mark_eV": -0.7}}, "shares_within_0.3_eV_of_the_valence_band_top_percent": {"O 2p": 98, "Y 4d": 1, "the rest": 1}, "shares_within_0.3_eV_of_the_conduction_band_bottom_percent": {"Y 4d": 3, "O 2p": 2, "B 2p": 1, "the rest": 94}, "shares_of_the_highest_filled_state_percent": {"O 2p": 99, "the rest": 1}, "shares_of_the_lowest_empty_state_percent": {"Y 4d": 3, "the rest": 96}}, "ground_state": {"method": "r²SCAN", "program": "our DFT code", "energy_above_hull_meV_per_atom": 0, "magnetic_order": "none"}, "notes_on_the_results": {"notes": ["The highest energy at which K 3p holds most of the states is −12.10 eV, and the next band begins 5.70 eV above that.", "The rest of the states lies in shells that aren't named, such as most elements' outer s, or in no orbital, as between the atoms. At the conduction-band bottom it is so large that the named shells are a poor description. Most metals' empty p shells aren't projected on, so their neighbours' counts and shares take in part of that weight."]}, "run_times": {"this_property": ["Our DFT code, r²SCAN single point with density of states (24 atoms, 60 k-points, 480-point k-mesh for the density of states): 32 s on 16 vCPUs (AMD EPYC)."]}}